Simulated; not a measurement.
{"formula": "KMnO4", "space_group": "Pnma", "property": "Seebeck coefficient against doping and temperature", "of": {"carriers": "electrons"}, "method": {"name": "Boltzmann equation at a constant relaxation time, on r²SCAN's bands with spin–orbit coupling", "program": "The DFT code and BoltzTraP2 26.3.1", "known_error": "In our only tests with gaps over 1 eV in r²SCAN, on three oxides and TiCoSb, whose gaps reach 2.2 eV, it fell short of all 14 measured coefficients, typically by a third. Our checks add no k-points between the lines that a note describes, so a value can occasionally be off by several times what they show, above all where many bands cross near an edge, as in a supercell."}, "notes": ["Each mass is that of one parabolic band with as many electrons and the same conductivity or Seebeck coefficient.", "The values without an axis are for grains of all orientations side by side.", "While one sign of carrier conducts, the coefficient depends on how the relaxation time changes with energy, and not on its length. The second set of values has scattering in proportion to the density of states, which in doped crystals missed measurements by more, nearly always falling short, and sometimes had the wrong sign.", "Doping only moves the Fermi level in the static crystal's bands, which is crude at 10²¹ per cm³. Phonon drag and polarons are left out, and whether the crystal can be so doped or so heated isn't calculated.", "The remaining notes are on the crystal's structure and ground state.", "The gap in r²SCAN is typically 20 to 30% too narrow, by our tests."], "caution": "Some of these results are doubtful; see the notes after them.", "structure": {"cell": {"a": 9.041, "b": 5.645, "c": 7.362}, "sites": [["K", "4c", 0.1817, 0.25, 0.1571], ["Mn", "4c", 0.0625, 0.25, 0.6925], ["O", "4c", 0.1869, 0.25, 0.5394], ["O", "4c", 0.4025, 0.25, 0.8973], ["O", "8d", 0.081, 0.0192, 0.8164]], "relaxed_in": "r²SCAN", "starting_structure": "a measured one from the Crystallography Open Database"}, "values": {"net_doping_per_cm3": [1e+18, 1e+19, 1e+20, 1e+21], "seebeck_coefficient_microvolt_per_K": {"300 K": [-782, -583, -385, -190], "600 K": [-836, -637, -439, -240], "900 K": [-860, -662, -463, -264]}, "seebeck_coefficient_with_scattering_by_density_of_states_microvolt_per_K": {"300 K": [-737, -538, -341, -152], "600 K": [-813, -614, -416, -220], "900 K": [-847, -649, -450, -252]}, "seebeck_coefficient_by_axis_microvolt_per_K": {"a": {"300 K": [-771, -572, -374, -177], "600 K": [-818, -620, -421, -221], "900 K": [null, null, null, null]}, "b": {"300 K": [-798, -600, -403, -216], "600 K": [-860, -661, -463, -264], "900 K": [-879, -681, -482, -282]}, "c": {"300 K": [-782, -584, -385, -185], "600 K": [-832, -633, -434, -236], "900 K": [-859, -661, -462, -263]}}, "conductivity_over_relaxation_time_1e18_per_ohm_m_s": {"300 K": [0.0039, 0.039, 0.39, 3.6], "600 K": [0.0026, 0.026, 0.26, 2.5], "900 K": [0.0019, 0.019, 0.19, 1.8]}, "conductivity_over_relaxation_time_by_axis_1e18_per_ohm_m_s": {"a": {"300 K": [0.0052, 0.052, 0.52, 4.7], "600 K": [0.0031, 0.031, 0.31, 2.9], "900 K": [null, null, null, null]}, "b": {"300 K": [0.0033, 0.033, 0.33, 3.1], "600 K": [0.0027, 0.027, 0.27, 2.6], "900 K": [0.0022, 0.022, 0.22, 2.1]}, "c": {"300 K": [0.0031, 0.031, 0.31, 3.0], "600 K": [0.0021, 0.021, 0.21, 1.9], "900 K": [0.0015, 0.015, 0.15, 1.4]}}, "fermi_level_above_the_conduction_band_bottom_eV": {"300 K": [-0.18, -0.12, -0.06, 0.01], "600 K": [-0.41, -0.29, -0.17, -0.05], "900 K": [-0.66, -0.48, -0.3, -0.12]}, "conductivity_mass_in_electron_masses": {"300 K": [7.2, 7.3, 7.3, 7.8], "600 K": [11, 11, 11, 11], "900 K": [15, 15, 15, 15]}, "seebeck_mass_in_electron_masses": {"300 K": [9.3, 9.3, 9.3, 8.8], "600 K": [7.1, 7.1, 7.0, 6.7], "900 K": [5.7, 5.7, 5.7, 5.5]}, "highest_power_factor_over_relaxation_time_1e10_W_per_m_K2_s": {"300 K": 13, "600 K": 14, "900 K": 13}, "doping_at_that_power_factor_per_cm3": {"300 K": 1e+21, "600 K": 1e+21, "900 K": 1e+21}, "seebeck_coefficient_at_that_power_factor_microvolt_per_K": {"300 K": -190, "600 K": -240, "900 K": -264}, "gap_of_these_bands_eV": 2.26}, "ground_state": {"method": "r²SCAN", "program": "dft", "energy_above_hull_meV_per_atom": 25, "magnetic_order": "none"}, "notes_on_the_results": {"notes": ["The electrons are so heavy that they may hop rather than move in bands, which the calculation assumes.", "The bands have a gap of 2.26 eV, against a gap of 2.26 eV without spin–orbit coupling.", "Within 0.3 eV of their bottom, the conduction bands have minima at Γ (one valley), at the zone-boundary point k = (0, 0.5, 0) (one valley, 0.05 eV higher), at Γ (one valley, 0.05 eV higher), at the zone-boundary point k = (0, 0.5, 0.5) (one valley, 0.06 eV higher) and further off at other points. Here k is in the reciprocal axes of the conventional cell. Valleys with a barrier of under 15 meV between them count as one. Where two bands cross, the interpolation can make the crossing look like a valley.", "The sums count the calculated bands' states within 1.2 eV of the band edges, with BoltzTraP2's limit on the Fermi function's argument (fd._FD_XMAX) set to 60. For the second set, our script finds the mean squared velocity at each energy in bins of 0.005 meV, on up to eight randomly shifted k-meshes.", "BoltzTraP2 interpolated the bands from 261 k-points that symmetry leaves distinct, and misses further points near the edges by about 2 meV. The crystal's lattice planes lie up to 9.0 Å apart, so each k-point near a band edge was put on a line of 16 across the zone, at right angles to those planes. As a check, the sums were repeated with lines of half as many, and with a Fourier series that is smoother from one line to the next, each time with other random shifts. That changes the given tables of Seebeck coefficients and conductivities by 5% or less, with a coefficient's size taken as at least 86 μV/K and at most 500. Any that it changes by over 5%, or doesn't give, is null, as is an axis's coefficient wherever its conductivity is. So is any mass or power factor that rests on one, or itself changes by over 10%, or whose best doping isn't settled.", "The highest power factor is sought among the dopings of 10¹⁷ to 10²¹ per cm³ that give the coefficient the carriers' own sign, and leave the Fermi level within 0.5 eV of the gap. At 300, 600 and 900 K it is still rising at one of those limits."]}, "run_times": {"this_property": ["r²SCAN+SOC single point with band energies, 2 runs (24 atoms, 24 k-points): 42 s (bands at 30 k-points) and 58 s (bands at 56 k-points) on 16 vCPUs (Intel Xeon).", "r²SCAN+SOC single point with band energies, 2 runs (24 atoms, 24 k-points): 55 s (bands at 106 k-points) and 2.4 min (bands at 107 k-points) on 16 vCPUs (Intel Xeon).", "BoltzTraP2, band interpolation and Boltzmann transport, 3 runs (24 atoms, 21 bands): from 27 s to 30 s (both of those: 261 irreducible k-points) on 4 vCPUs (AMD EPYC), summing to 86 s.", "BoltzTraP2, band interpolation and search for valleys (24 atoms, 21 bands, 54 irreducible k-points): 4 s on 4 vCPUs (Intel Xeon).", "Together these used 86 vCPU-minutes."]}}